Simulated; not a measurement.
{"formula": "Na2AgTcF8", "space_group": "Cmmm", "property": "band gap", "method": {"name": "HSE06, without phonons or spin–orbit coupling", "program": "dft", "known_error": "In our one test on a magnet of a 4d or 5d metal HSE06's gap was about 2 eV wider than the measured one, and in 44 magnetic insulators of 3d metals it missed by 0.7 eV on average."}, "notes": ["Whether the gap is direct is judged in the zone of the magnetic cell, which is twice as large as the crystal's primitive cell and folds its bands.", "The remaining notes are on the crystal's structure and ground state.", "r²SCAN can choose the wrong magnetic order, or give one to a crystal that really has none."], "structure": {"cell": {"a": 6.84, "b": 7.144, "c": 7.004}, "sites": [["Na", "4k", 0, 0, 0.2475], ["Ag", "2b", 0.5, 0, 0], ["Tc", "2c", 0.5, 0, 0.5], ["F", "4g", 0.2062, 0, 0], ["F", "4h", 0.2173, 0, 0.5], ["F", "8n", 0, 0.3188, 0.2952]], "relaxed_in": "r²SCAN", "starting_structure": "a calculated one from the Alexandria database"}, "values": {"band_gap_eV": 2.1, "gap_type": "indirect, but nearly direct", "least_direct_gap_eV": 2.13}, "ground_state": {"method": "r²SCAN", "program": "dft", "energy_above_hull_meV_per_atom": 21, "band_gap_eV": 0.67, "magnetic_order": "antiferromagnetic"}, "run_times": {"this_property": ["HSE06 single point with band energies (24 atoms, 24 k-points, bands at 5 k-points, spin-polarised): 77 s on 16 vCPUs (Intel Xeon)."]}}